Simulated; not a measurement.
{"formula": "AgGa2Se4", "space_group": "I-4", "property": "relaxed structure and formation energy", "method": {"name": "r²SCAN+rVV10", "program": "dft"}, "notes": ["A learned potential took the relaxation's first steps, and DFT finished it. No distortion of lower symmetry was looked for, except any that an order of spins or orbitals brings, so the crystal may be unstable against one.", "The hull is built from a list of measured and predicted phases of these elements, in the same method. Most of those were relaxed by a learned potential and then loosely by DFT, which in a few left the potential's cell as it was.", "In our tests the cohesive energies of 22 transition metals missed by 0.4 eV per atom on average, and a compound carries its elements' errors in proportion.", "The states at the Fermi level are averaged over about 0.1 eV.", "A label such as Ga1 counts that element's sites, in the structure's order.", "The formation energy is relative to fcc Ag, α-Ga and trigonal Se.", "Our list of phases has no other structure of this formula, so none was compared."], "caution": "Some of these results are doubtful; see the notes after them.", "values": {"formation_energy_eV_per_atom": -0.458, "energy_above_hull_meV_per_atom": 84, "cohesive_energy_eV_per_atom": 3.32, "band_gap_eV": 0.0, "states_at_fermi_level_per_eV_per_atom": 0.75, "unenhanced_sommerfeld_coefficient_mJ_per_K2_per_mol_of_atoms": 1.77, "density_g_per_cm3": 5.37, "volume_Å3_per_atom": 24.86, "magnetic_order": "ferromagnetic", "kind_of_order_is_decided_in_this_method": false, "net_moment_μB_per_formula_unit": 0.64, "dimensions_of_bonding": 3, "is_polar": false, "nearest_neighbours_Å": {"Ga–Se": 2.4, "Ag–Se": 2.59}, "neighbours": {"Ag": "4 Se at 2.59 Å [AgSe₄ tetrahedron, angles 107 to 114°]", "Ga1": "4 Se at 2.40 Å [GaSe₄ tetrahedron]", "Ga2": "4 Se at 2.42 Å [GaSe₄ tetrahedron, angles 103 to 123°]", "Se": "2 Ga at 2.40 and 2.42 Å and 1 Ag at 2.59 Å"}, "shortest_distances_of_other_pairs_Å": {"Ag–Ga": 3.88, "Ga–Ga": 3.88}, "lowest_mixture_of_other_formulas": [{"formula": "AgGaSe2", "space_group": "I-42d", "share_of_atoms": 0.571, "formation_energy_eV_per_atom": -0.515, "structure_is_from": "the Materials Project"}, {"formula": "Ga2Se3", "space_group": "Cc", "share_of_atoms": 0.357, "formation_energy_eV_per_atom": -0.694, "structure_is_from": "the Materials Project"}, {"formula": "Se", "share_of_atoms": 0.071}], "energy_above_that_mixture_meV_per_atom": 84}, "structure": {"cell": {"a": 5.826, "c": 10.254}, "sites": [["Ag", "2a", 0, 0, 0], ["Ga", "2b", 0, 0, 0.5], ["Ga", "2c", 0, 0.5, 0.25], ["Se", "8g", 0.2282, 0.2436, 0.637]], "relaxed_in": "r²SCAN+rVV10", "before_relaxation": {"source": "a calculated one from the Alexandria database", "space_group": "I-4", "cell": {"a": 5.878, "c": 10.629}, "sites": [["Ag", "2a", 0, 0, 0], ["Ga", "2b", 0, 0, 0.5], ["Ga", "2c", 0, 0.5, 0.25], ["Se", "8g", 0.2294, 0.2435, 0.6362]]}}, "notes_on_the_results": {"notes": ["Through its 4 Se, Ag shares corners with 8 Ga. Through its 4 Se, each Ga shares corners with 4 Ag and 4 Ga (Ga–Se–Ga 107°).", "The magnetic order is undecided, since no order with opposed spins was tried. DFT often gives a metal weak moments that the real one lacks, so this one's may not be real."], "on_the_method": {"known_error": "On compounds with a large volume per atom in our tests, it missed measured formation enthalpies by 0.06 eV per atom and volumes by 1.7% on average. Its competing phases and elements may have used any of our builds. Put on one zero, their energies agreed within 0.13 meV per atom in nine of ten, but about one magnetic run in fifty ended in another state."}}, "run_times": {"relaxation_and_ground_state": ["The learned potential PET-MAD, first guess at the structure, which DFT may not use (7 atoms): 16 s on 4 vCPUs (AMD EPYC).", "r²SCAN+rVV10 single point, 5 runs (7 atoms): from 23 s (4×4×4 k-mesh, spin-polarised) to 45 s (6×6×6 k-mesh, spin-polarised, light settings) on 4 vCPUs (Intel Xeon), summing to 2.7 min.", "r²SCAN+rVV10 single point (7 atoms, 576 k-points, spin-polarised): 18 s on 16 vCPUs (Intel Xeon).", "r²SCAN+rVV10 relaxation (7 atoms, 245 k-points, spin-polarised, 10 steps): 42 s on 16 vCPUs (Intel Xeon).", "r²SCAN+rVV10 single point with band energies, 2 runs (7 atoms, 576 k-points, spin-polarised): 36 s (bands at 168 k-points) and 37 s (bands at 3 k-points) on 16 vCPUs (Intel Xeon).", "Together these used 47 vCPU-minutes."]}}